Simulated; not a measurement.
{"formula": "Ni2Ru2Ir5", "space_group": "P-1", "property": "relaxed structure and formation energy", "method": {"name": "r²SCAN", "program": "our DFT code", "known_error": "On alloys and other crystals with few anions or none in our tests, it missed measured formation enthalpies by 0.05 eV per atom and volumes by 1.5% on average. Its competing phases and elements may have used any of our builds. Put on one zero, their energies agreed within 0.13 meV per atom in nine of ten, but about one magnetic run in fifty ended in another state."}, "notes": ["A learned potential took the relaxation's first steps, and DFT finished it. No distortion of lower symmetry was looked for, except any that an order of spins or orbitals brings, so the crystal may be unstable against one.", "The values with spin–orbit coupling rest on a further run, with no atom moved. All the others leave it out. In our tests on six compounds, our DFT code and VASP differed by 0.01 eV per atom on average in the coupling's effect on the formation energy.", "The hull is built from a list of measured and predicted phases of these elements, in the same method. Most of those were relaxed by a learned potential and then loosely by DFT, which in a few left the potential's cell as it was.", "In our tests the cohesive energies of 22 transition metals missed by 0.4 eV per atom on average, and a compound carries its elements' errors in proportion.", "The states at the Fermi level are averaged over about 0.1 eV.", "A label such as Ir1 counts that element's sites, in the structure's order.", "The formation energy is relative to ferromagnetic fcc Ni, hcp Ru and fcc Ir.", "Our list of phases has no other structure of this formula, so none was compared."], "structure": {"cell": {"a": 4.589, "b": 4.589, "c": 7.047, "alpha": 71.39, "beta": 71.72, "gamma": 60.13}, "sites": [["Ni", "2i", 0.2236, 0.5563, 0.3315], ["Ru", "2i", 0.3338, 0.3334, 0.0036], ["Ir", "1a", 0, 0, 0], ["Ir", "2i", 0.1065, 0.7761, 0.6689], ["Ir", "2i", 0.4395, 0.1155, 0.667]], "relaxed_in": "r²SCAN", "before_relaxation": {"source": "a calculated one from the Alexandria database", "space_group": "P-1", "cell": {"a": 4.631, "b": 4.631, "c": 7.12, "alpha": 71.4, "beta": 71.7, "gamma": 60.13}, "sites": [["Ni", "2i", 0.2241, 0.5558, 0.3315], ["Ru", "2i", 0.3328, 0.3326, 0.0037], ["Ir", "1a", 0, 0, 0], ["Ir", "2i", 0.1072, 0.7768, 0.6684], ["Ir", "2i", 0.4401, 0.1147, 0.6669]]}}, "values": {"formation_energy_eV_per_atom": 0.02, "energy_above_hull_meV_per_atom": 56, "cohesive_energy_eV_per_atom": 6.37, "band_gap_eV": 0.0, "states_at_fermi_level_per_eV_per_atom": 1.05, "unenhanced_sommerfeld_coefficient_mJ_per_K2_per_mol_of_atoms": 2.48, "density_g_per_cm3": 17.75, "volume_Å3_per_atom": 13.31, "magnetic_order": "none", "formation_energy_with_spin_orbit_eV_per_atom": 0.008, "band_gap_with_spin_orbit_eV": 0.0, "states_at_fermi_level_with_spin_orbit_per_eV_per_atom": 1.03, "dimensions_of_bonding": 3, "is_polar": false, "nearest_neighbours_Å": {"Ir–Ir": 2.63, "Ni–Ru": 2.63, "Ru–Ru": 2.63, "Ru–Ir": 2.65}, "neighbours": {"Ni": "2 Ru at 2.63 and 2.69 Å, 9 Ir at 2.63 to 2.67 Å and 1 Ni at 2.71 Å [cuboctahedron]", "Ru": "3 Ru (1 at 2.63, 1 at 2.66 and 1 at 2.67 Å), 2 Ni at 2.63 and 2.69 Å and 7 Ir at 2.65 to 2.68 Å [cuboctahedron]", "Ir1": "6 Ru (4 at 2.65 and 2 at 2.66 Å), 2 Ni at 2.65 Å and 4 Ir (2 at 2.66 and 2 at 2.68 Å) [cuboctahedron]", "Ir2": "6 Ir at 2.63 to 2.72 Å, 4 Ni (1 at 2.63, 1 at 2.66 and 2 at 2.67 Å) and 2 Ru at 2.65 and 2.67 Å [cuboctahedron]", "Ir3": "6 Ir at 2.63 to 2.72 Å, 4 Ni (2 at 2.64, 1 at 2.66 and 1 at 2.67 Å) and 2 Ru at 2.65 and 2.68 Å [cuboctahedron]"}, "lowest_mixture_of_other_formulas": [{"formula": "NiIr", "space_group": "I4_1/amd", "share_of_atoms": 0.444, "formation_energy_eV_per_atom": -0.021, "structure_is_from": "Alexandria"}, {"formula": "RuIr", "space_group": "Pmma", "share_of_atoms": 0.389, "formation_energy_eV_per_atom": -0.052, "structure_is_from": "our own calculations"}, {"formula": "RuIr5", "space_group": "Cmmm", "share_of_atoms": 0.167, "formation_energy_eV_per_atom": -0.038, "structure_is_from": "Alexandria"}], "energy_above_that_mixture_meV_per_atom": 56}, "notes_on_the_results": {"notes": ["No lower state came from starting with parallel or opposed spins. The first, coarse run had moments, which died in the relaxation."]}, "run_times": {"relaxation_and_ground_state": ["The learned potential PET-OMat, first guess at the structure, which DFT may not use (9 atoms): 8 s on 4 vCPUs (AMD EPYC).", "Our DFT code, r²SCAN single point (9 atoms, 90 k-points, spin-polarised): 52 s on 4 vCPUs (Intel Xeon).", "Our DFT code, r²SCAN single point, 21 runs: from 10 s (9 atoms, 320 k-points, light settings) to 70 s (18 atoms, 160 k-points, spin-polarised, light settings) on 16 vCPUs (Intel Xeon), summing to 12 min.", "Our DFT code, r²SCAN relaxation, 2 runs (9 atoms, 320 k-points, spin-polarised, 5 steps): 50 to 60 s each on 16 vCPUs (Intel Xeon).", "Our DFT code, r²SCAN single point with band energies (9 atoms, 420 k-points, bands at 889 k-points): 43 s on 16 vCPUs (Intel Xeon).", "Our DFT code, r²SCAN single point with density of states (9 atoms, 168 k-points, 1,344-point k-mesh for the density of states): 17 s on 16 vCPUs (Intel Xeon).", "Our DFT code, r²SCAN+SOC single point with density of states (9 atoms, 168 k-points, 1,344-point k-mesh for the density of states): 2.2 min on 16 vCPUs (Intel Xeon).", "Together these used 4.7 vCPU-hours."]}}